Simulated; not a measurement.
{"formula": "Ho", "space_group": "P6_3/mmc", "property": "the elastic constants, and the bulk, shear and Young's moduli", "method": {"name": "small strains, starting from the crystal as relaxed in r²SCAN", "program": "our DFT code", "run_in": "r²SCAN", "as_run": ["Our DFT code strained the relaxed crystal, in r²SCAN."], "in_general": "The cell is strained slightly along each independent direction, its atoms are relaxed, and the elastic constants are read from the stresses, in the ground state's own method and magnetic order. The moduli are Hill's means for a dense polycrystal at 0 K. They say how a perfect crystal gives at first, and nothing of when it yields or breaks. Our DFT code, VASP or ABINIT gives the forces and stresses, and our own scripts fit the constants to them. Outside our DFT code they also relax the atoms, and they correct VASP's stress for its cutoff.", "caveats": ["Our PAW files hold the 4f electrons of Ho in the core, as those of a trivalent ion, so its 4f moments and levels are left out unless a method treats that shell by name."]}, "notes": ["Our DFT code strained the relaxed crystal, in r²SCAN."], "values": {"bulk_modulus_in_GPa": 43, "shear_modulus_in_GPa": 31, "Young's_modulus_in_GPa": 74}, "structure": {"cell": {"a": 3.575, "c": 5.717}, "sites": [["Ho", "2c", "1/3", "2/3", 0.25]], "relaxed_in": "r²SCAN", "starting_structure": "a measured one from the Crystallography Open Database"}, "notes_on_the_results": {"notes": ["Elastic constants in GPa (atoms relaxed under strains of about 2%, x along a and y in the plane of a and b): C₁₁ = 87.3, C₁₂ = 29.7, C₁₃ = 16.9, C₃₃ = 87.7, C₄₄ = 29.3.", "A polycrystal, by Hill's mean: bulk modulus 43.2 GPa, shear modulus 30.5 GPa, Young's modulus 74.1 GPa, Poisson's ratio 0.21."]}, "run_times": {"this_calculation": ["Our DFT code, r²SCAN relaxation in a fixed cell for the elastic constants, 5 runs (2 atoms, 7,406 k-points, spin-polarised): from 11 s (1 step) to 1.9 min (4 steps) on 16 vCPUs (AMD EPYC), summing to 4.2 min."]}}